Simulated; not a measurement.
{"formula": "KGd2AgS4", "space_group": "Cmcm", "property": "magnetic ground state among collinear orders", "method": {"name": "r²SCAN", "program": "dft", "known_error": "On compounds whose moments are Gd's in our tests, it told rightly whether a magnet has a net moment or is an antiferromagnet in 74 of 88, and gave a net moment to 14 of the 68 antiferromagnets. Its competing phases and elements may have used any of our builds. Put on one zero, their energies agreed within 0.13 meV per atom in nine of ten, but about one magnetic run in fifty ended in another state."}, "notes": ["The moments are spins alone, and a site's is that within a sphere whose radius is about 0.4 of its atom's shortest bond.", "The gap in r²SCAN is typically 20 to 30% too narrow, by our tests."], "caution": "Some of these results are doubtful; see the notes after them.", "structure": {"cell": {"a": 4.075, "b": 13.537, "c": 14.222}, "sites": [["K", "4c", 0, 0.1156, 0.25], ["Ag", "4c", 0, 0.8368, 0.25], ["Gd", "8f", 0, 0.3679, 0.065], ["S", "4a", 0, 0, 0], ["S", "4c", 0, 0.4434, 0.25], ["S", "8f", 0, 0.2649, 0.6034]], "relaxed_in": "r²SCAN", "starting_structure": "a calculated one, made by putting other elements into a structure from the Materials Project or the Crystallography Open Database and relaxing it with the learned potential PET-OMat"}, "values": {"magnetic_order": "antiferromagnetic", "kind_of_order_is_decided_in_this_method": true, "net_moment_μB_per_formula_unit": 0.0, "site_moments_μB": {"Gd": [6.96, -6.96]}, "list_of_orders": [{"order": "the ground state's order (spins opposed in all of the Gd–Gd pairs at 4.03 Å, none at 4.07 Å, all at 4.21 Å, all at 5.26 Å and all at 5.73 Å)", "energy_meV_per_magnetic_atom": -3.5}, {"order": "spins opposed in all of the Gd–Gd pairs at 4.03 Å, none at 4.07 Å, all at 4.21 Å, none at 5.26 Å and all at 5.73 Å", "energy_meV_per_magnetic_atom": -3.5}, {"order": "spins opposed in none of the Gd–Gd pairs at 4.03 Å, all at 4.07 Å, half at 4.21 Å, all at 5.26 Å and all at 5.73 Å", "energy_meV_per_magnetic_atom": -2.9}, {"order": "spins opposed in none of the Gd–Gd pairs at 4.03 Å, all at 4.07 Å, half at 4.21 Å, none at 5.26 Å and all at 5.73 Å", "energy_meV_per_magnetic_atom": -2.9}, {"order": "parallel spins", "energy_meV_per_magnetic_atom": 0}]}, "ground_state": {"method": "r²SCAN", "program": "dft", "energy_above_hull_meV_per_atom": 9}, "notes_on_the_results": {"notes": ["By their coarse meshes of k-points, the list's energies can be several meV off.", "Spins are opposed in all of the Gd–Gd pairs at 4.03 Å and in none at 4.07 Å. The spins form alternating (001) layers, 1.9 to 5.3 Å apart. The pairs that S bridges at over 140° are Gd–S–Gd at 5.73 Å (180°), all opposed.", "This is the lowest state found from 13 collinear starts. The list's distances and energies, per Gd, are from rougher runs with fewer k-points, on the structure relaxed from parallel spins. With the full k-points, and relaxed only where that promised a gain, this state lies 3.4 meV per Gd below parallel spins. Relaxing this order promised next to no gain, so its structure is the one to which the parallel start relaxed. The list leaves out further states, from −2.3 up."]}}